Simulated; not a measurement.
{"formula": "Sb3O4F", "space_group": "Cc", "property": "relaxed structure and formation energy", "method": {"name": "r²SCAN+rVV10", "program": "our DFT code", "known_error": "On layered crystals in our tests, it missed measured formation enthalpies by 0.08 eV per atom and volumes by 1.9% on average. Its competing phases and elements may have used any of our builds. Put on one zero, their energies agreed within 0.13 meV per atom in nine of ten, but about one magnetic run in fifty ended in another state."}, "notes": ["A learned potential took the relaxation's first steps, and DFT finished it. No distortion of lower symmetry was looked for, except any that an order of spins or orbitals brings, so the crystal may be unstable against one.", "The values with spin–orbit coupling rest on a further run, with no atom moved. All the others leave it out. In our tests on six compounds, our DFT code and VASP differed by 0.01 eV per atom on average in the coupling's effect on the formation energy.", "The hull is built from a list of measured and predicted phases of these elements, in the same method. Most of those were relaxed by a learned potential and then loosely by DFT, which in a few left the potential's cell as it was.", "A label such as Sb1 counts that element's sites, in the structure's order.", "The formation energy is relative to rhombohedral Sb, O₂ molecules and F₂ molecules.", "The gap in r²SCAN+rVV10 is typically 20 to 30% too narrow, by our tests."], "caution": "Some of these results are doubtful; see the notes after them.", "values": {"formation_energy_eV_per_atom": -1.605, "energy_above_hull_meV_per_atom": 30, "cohesive_energy_eV_per_atom": 4.19, "band_gap_eV": 2.84, "gap_is_direct": false, "least_direct_gap_eV": 3.08, "density_g_per_cm3": 5.49, "volume_Å3_per_atom": 16.95, "magnetic_order": "none", "formation_energy_with_spin_orbit_eV_per_atom": -1.591, "band_gap_with_spin_orbit_eV": 2.81, "least_direct_gap_with_spin_orbit_eV": 3.0, "dimensions_of_bonding": 2, "is_polar": true, "nearest_neighbours_Å": {"Sb–O": 1.96, "Sb–F": 2.05}, "neighbours": {"Sb1": "5 O (3 at 2.01 to 2.07 and 2 at 2.47 to 2.52 Å)", "Sb2": "3 O (1 at 1.96 and 2 at 1.97 Å) [SbO₃ trigonal pyramid]", "Sb3": "3 O (1 at 1.97, 1 at 1.99 and 1 at 2.29 Å) and 2 F at 2.05 and 2.80 Å", "O1": "3 Sb (1 at 1.97, 1 at 2.05 and 1 at 2.52 Å, the nearest two 138° apart)", "O2": "2 Sb at 1.96 and 1.97 Å (141° apart)", "O3": "3 Sb (1 at 1.97, 1 at 1.99 and 1 at 2.47 Å, the nearest two 121° apart)", "O4": "3 Sb (1 at 2.01, 1 at 2.07 and 1 at 2.29 Å)", "F": "2 Sb at 2.05 and 2.80 Å (89° apart)"}, "shortest_distances_of_other_pairs_Å": {"Sb–Sb": 3.4}, "lowest_mixture_of_other_formulas": [{"formula": "Sb2O3", "space_group": "Pccn", "share_of_atoms": 0.625, "formation_energy_eV_per_atom": -1.449, "structure_is_from": "the Materials Project"}, {"formula": "SbOF", "space_group": "Pnma", "share_of_atoms": 0.375, "formation_energy_eV_per_atom": -1.944, "structure_is_from": "the Materials Project"}], "energy_above_that_mixture_meV_per_atom": 30}, "structure": {"cell": {"a": 20.476, "b": 4.852, "c": 5.597, "beta": 102.66}, "sites": [["Sb", "4a", 0, 0.1992, 0], ["Sb", "4a", 0.1517, 0.2501, 0.6806], ["Sb", "4a", 0.3476, 0.2081, 0.7164], ["O", "4a", 0.0593, 0.1232, 0.6554], ["O", "4a", 0.134, 0.413, 0.3501], ["O", "4a", 0.3939, 0.0483, 0.4704], ["O", "4a", 0.4474, 0.4367, 0.7533], ["F", "4a", 0.2833, 0.1128, 0.1009]], "relaxed_in": "r²SCAN+rVV10", "before_relaxation": {"source": "a calculated one from the Alexandria database", "space_group": "Cc", "cell": {"a": 20.896, "b": 5.127, "c": 5.735, "beta": 103.2}, "sites": [["Sb", "4a", 0, 0.1833, 0], ["Sb", "4a", 0.149, 0.2629, 0.6813], ["Sb", "4a", 0.3504, 0.1929, 0.7125], ["O", "4a", 0.0586, 0.1279, 0.6596], ["O", "4a", 0.1307, 0.4176, 0.3531], ["O", "4a", 0.3971, 0.0539, 0.4651], ["O", "4a", 0.4473, 0.4349, 0.7512], ["F", "4a", 0.2857, 0.1079, 0.0814]]}}, "notes_on_the_results": {"notes": ["In a separate calculation of its elastic constants at 0 K, a strain lowered the structure's energy, so it came out mechanically unstable. These values are for it undistorted.", "Through its 5 O, Sb1 shares edges with 3 Sb, and corners with 4 Sb (Sb–O–Sb 121 to 138°). Through its 3 O, Sb2 shares corners with 4 Sb (Sb–O–Sb 121 to 141°). Through its 3 O and 2 F, Sb3 shares edges with 3 Sb, and corners with 2 Sb (Sb–O–Sb 130 to 135°).", "The strongest bonds, judged by their lengths, form layers, and the shortest contact between those is Sb–F at 3.23 Å.", "Another structure of this formula, one from the Materials Project in space group P2/c, whose strongest bonds, judged by their lengths, form a three-dimensional network, lies 21 meV per atom below the crystal. That structure has a formation energy of −1.625 eV per atom and 15.9 Å³ per atom, and is listed with 16 atoms in its primitive cell. On its own mesh of k-points, that structure's gap is 3.0 eV in r²SCAN+rVV10.", "The Sb₂O₃ in the mixture lies 4 meV per atom below its usual form, which is in space group Fd-3m (COD 9007609).", "No moments survive from a start with parallel spins.", "The band gap is indirect, from the zone-boundary point k = (0.5, 0.5, 0) to Γ. The least direct gap lies at a point near k = (0, 0.11, 0). Here k is in the reciprocal axes of the conventional cell."]}, "run_times": {"relaxation_and_ground_state": ["The learned potential PET-MAD, first guess at the structure, which DFT may not use (16 atoms): 16 s on 4 vCPUs (AMD EPYC).", "Our DFT code, r²SCAN+rVV10 single point, 2 runs (16 atoms): 10 s (25 k-points) and 21 s (36 k-points, spin-polarised) on 4 vCPUs (AMD EPYC).", "Our DFT code, r²SCAN+rVV10 relaxation, 2 runs (16 atoms): 13 s (160 k-points, 2 steps) and 18 s (36 k-points, 10 steps) on 16 vCPUs (AMD EPYC).", "Our DFT code, r²SCAN+rVV10 single point with band energies (16 atoms, 36 k-points, bands at 75 k-points): 12 s on 16 vCPUs (AMD EPYC).", "Our DFT code, r²SCAN+rVV10 single point with band energies, 3 runs (16 atoms, 36 k-points, bands at 15 k-points): 14 to 19 s each on 4 vCPUs (AMD EPYC), summing to 49 s.", "Our DFT code, r²SCAN+rVV10+SOC single point with band energies (16 atoms, 25 k-points, bands at 13 k-points): 15 s on 16 vCPUs (AMD EPYC).", "Together these used 22 vCPU-minutes."]}}